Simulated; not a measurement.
{"formula": "MgHgS2", "space_group": "P3m1", "property": "Seebeck coefficient against doping and temperature", "of": {"carriers": "holes"}, "method": {"name": "Boltzmann equation at a constant relaxation time, on HSE06's bands with spin–orbit coupling, as our own script fitted them to its levels and r²SCAN's", "program": "The DFT code and BoltzTraP2 26.3.1"}, "notes": ["BoltzTraP2 interpolated the bands from 201 k-points that symmetry leaves distinct, and misses further points near the edges by about 2 meV.", "Each mass is that of one parabolic band with as many holes and the same conductivity or Seebeck coefficient.", "The values without an axis are for grains of all orientations side by side.", "While one sign of carrier conducts, the coefficient depends on how the relaxation time changes with energy, and not on its length. The second set of values has scattering in proportion to the density of states, which in doped crystals missed measurements by more, nearly always falling short, and sometimes had the wrong sign.", "The highest power factor is sought among the dopings of 10¹⁷ to 10²¹ per cm³ that give the coefficient the carriers' own sign, and leave the Fermi level within 0.5 eV of the gap.", "Doping only moves the Fermi level in the static crystal's bands, which is crude at 10²¹ per cm³. Phonon drag and polarons are left out, and whether the crystal can be so doped or so heated isn't calculated."], "caution": "Some of these results are doubtful; see the notes after them.", "values": {"net_doping_per_cm3": [1e+18, 1e+19, 1e+20, 1e+21], "seebeck_coefficient_microvolt_per_K": {"300 K": [590, 392, 202, 57], "600 K": [674, 476, 280, 101], "900 K": [718, 520, 322, 134]}, "seebeck_coefficient_with_scattering_by_density_of_states_microvolt_per_K": {"300 K": [538, 342, 156, 48], "600 K": [630, 433, 240, 83], "900 K": [681, 483, 288, 110]}, "seebeck_coefficient_by_axis_microvolt_per_K": {"a": {"300 K": [594, 396, 205, 58], "600 K": [677, 479, 283, 102], "900 K": [720, 521, 324, 134]}, "c": {"300 K": [552, 355, 165, 31], "600 K": [629, 431, 236, 79], "900 K": [688, 490, 295, 138]}}, "conductivity_over_relaxation_time_1e18_per_ohm_m_s": {"300 K": [0.027, 0.27, 2.7, 26], "600 K": [0.026, 0.26, 2.6, 25], "900 K": [0.025, 0.25, 2.5, 24]}, "conductivity_over_relaxation_time_by_axis_1e18_per_ohm_m_s": {"a": {"300 K": [0.036, 0.36, 3.7, 37], "600 K": [0.037, 0.37, 3.7, 36], "900 K": [0.036, 0.36, 3.6, 34]}, "c": {"300 K": [0.0075, 0.074, 0.67, 3.2], "600 K": [0.0053, 0.052, 0.49, 3.1], "900 K": [0.0042, 0.042, 0.41, 3.1]}}, "undoped_seebeck_coefficient_microvolt_per_K": {"900 K": -659}, "undoped_seebeck_coefficient_with_scattering_by_density_of_states_microvolt_per_K": {"900 K": -940}, "undoped_seebeck_coefficient_by_axis_microvolt_per_K": {"a": {"900 K": -564}, "c": {"900 K": -936}}, "undoped_conductivity_over_relaxation_time_1e18_per_ohm_m_s": {"900 K": 0.00016}, "undoped_conductivity_over_relaxation_time_by_axis_1e18_per_ohm_m_s": {"a": {"900 K": 0.00018}, "c": {"900 K": 0.00012}}, "undoped_carriers_of_each_sign_per_cm3": {"900 K": 990000000000000.0}, "fermi_level_below_the_valence_band_top_eV": {"300 K": [-0.11, -0.05, 0.02, 0.17], "600 K": [-0.28, -0.16, -0.03, 0.16], "900 K": [-0.46, -0.28, -0.1, 0.14]}, "conductivity_mass_in_electron_masses": {"300 K": [1.1, 1.1, 1.0, 1.1], "600 K": [1.1, 1.1, 1.1, 1.1], "900 K": [1.1, 1.1, 1.1, 1.2]}, "seebeck_mass_in_electron_masses": {"300 K": [2.1, 2.1, 2.1, 1.9], "600 K": [2.0, 2.0, 2.0, 1.8], "900 K": [1.9, 1.9, 1.9, 1.7]}, "highest_power_factor_over_relaxation_time_1e10_W_per_m_K2_s": {"300 K": 12, "600 K": 29, "900 K": 44}, "doping_at_that_power_factor_per_cm3": {"300 K": 3e+20, "600 K": 5e+20, "900 K": 7e+20}, "seebeck_coefficient_at_that_power_factor_microvolt_per_K": {"300 K": 130, "600 K": 157, "900 K": 166}, "gap_of_these_bands_eV": 1.72}, "structure": {"cell": {"a": 4.108, "c": 6.66}, "sites": [["Mg", "1a", 0, 0, 0], ["Hg", "1b", "1/3", "2/3", 0.4892], ["S", "1a", 0, 0, 0.6309], ["S", "1b", "1/3", "2/3", 0.105]], "relaxed_in": "r²SCAN", "starting_structure": "a calculated one from the Open Quantum Materials Database"}, "ground_state": {"method": "r²SCAN", "program": "dft", "energy_above_hull_meV_per_atom": 40, "magnetic_order": "none"}, "notes_on_the_results": {"notes": ["The bands are r²SCAN's, corrected by a fit to HSE06's own levels at 62 k-points. Near the edges the fit misses a point that is left out of it by about 2 meV, on average.", "The bands have a gap of 1.72 eV, against a gap of 1.13 eV in r²SCAN with spin–orbit coupling.", "Within 0.3 eV of their top, the valence bands have maxima at Γ (one valley, shared by 2 bands).", "The undoped values hang on the gap, and the coefficient above all on the assumption that electrons and holes have the same relaxation time. At 900 K they hold only for a perfect crystal, since a real one's defects can outnumber so few carriers. At 900 K the coefficient can be tens of μV/K off, since the sums count no state over 18 kT from the Fermi level. At 300 and 600 K the gap is too wide for the sums to give them.", "The remaining notes are on the crystal's structure and ground state.", "Another structure of this formula, one from Alexandria in space group Pna2_1, lies 5 meV per atom below the crystal.", "Without spin–orbit coupling, a narrow gap in r²SCAN of a compound of Sb, Te, Hg or Tl can be too wide as well as too narrow."], "on_the_method": {"known_error": "In our only tests with gaps over 1 eV in r²SCAN, on three oxides and TiCoSb, whose gaps reach 2.2 eV, it fell short of all 14 measured coefficients, typically by a third."}}, "run_times": {"this_property": ["r²SCAN+SOC single point with band energies, 7 runs (4 atoms, 144 k-points): from 14 s (bands at 12 k-points) to 26 s (bands at 74 k-points) on 4 vCPUs (AMD EPYC), summing to 2.4 min.", "Gaussian-process model of a hybrid's correction to the bands, 3 runs: 1 s each on 4 vCPUs (AMD EPYC), summing to 3 s.", "HSE06+SOC single point with band energies, 2 runs (4 atoms, 100 k-points, light settings): 51 s (bands at 20 k-points) and 67 s (bands at 25 k-points) on 16 vCPUs (AMD EPYC).", "BoltzTraP2, band interpolation and Boltzmann transport (4 atoms, 8 bands, 201 irreducible k-points): 11 s on 4 vCPUs (AMD EPYC).", "BoltzTraP2, band interpolation and search for valleys (4 atoms, 8 bands, 201 irreducible k-points): 13 s on 4 vCPUs (AMD EPYC).", "Together these used 43 vCPU-minutes."]}}